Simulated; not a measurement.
{"property": "energy of a planar fault", "host": "BeO", "host_structure": "wurtzite", "fault": "prismatic stacking fault on (1 1 -2 0), with a shift of 1/2[1 -1 0 1]", "series": ["The prismatic stacking fault on (1 1 -2 0), with a shift of 1/2[1 -1 0 1] in wurtzite crystals", "Planar faults in wurtzite BeO"], "definition": "The energy is the excess over the perfect crystal, for each unit of the fault's area.", "method": "r²SCAN, with plane waves and PAW, in a periodic cell of 88 atoms with no vacuum, and one fault in its 30 Å. The learned potential PET-MAD relaxed 4 shaken starts, and 4 in cells doubled in the plane. r²SCAN relaxed the ideal structure, the potential's lowest and a shake of the best, with the atoms and the cell's third vector free. No atom was added or removed. The plane waves faded out smoothly about a cutoff of 540 eV, with Gaussian smearing of 0.01 eV, and energies are taken to zero width. It was relaxed on 6×6×2 (generalised) k-points, and its energy is on 11×10×1 (generalised). The DFT code's search for lower electronic states ran on each final structure, and included magnetic ones. HSE06, PBEsol and LDA repeated it as single points on r²SCAN's structures, at 510, 510 and 510 eV. The structures were scaled by 1.000 for PBEsol and 0.990 for LDA, which brings the pure host to that functional's own volume. HSE06 took the coarser mesh, and its energies add r²SCAN's change from that to the finer one. TASK gave band edges alone. There is no spin–orbit coupling, and no vibration or temperature. Neighbours are listed out to 2.00 Å, or to 1.22 times the nearest one's distance if that is more.", "known_errors": "Boundaries of this sort haven't been checked against measurements. Cells half as long again moved 14 faults' energies by 1.2 mJ/m² (0.5%) on average, and at most by 9 (2.5%). A search with about three times the starts changed none of 19 boundaries drawn at random.", "fault_energy_mJ_per_m2": {"r2SCAN": 1139, "HSE06": 1079, "PBEsol": 1069, "LDA": 1157}, "agreement": "The methods agree on the sign. They span 88, or 8% of their mean size.", "band_edges": {"about": "These are one-electron levels of the repeated cell, with no exciton. Each shift is from the perfect crystal's edge, aligned by the atoms' potentials midway between faults, and a narrowing over the gap means that the bands overlap. r²SCAN looked for the edges at the crystal's valleys and along lines of the plane's zone, and the other functionals took its best k-points, which are in the cell's first two reciprocal vectors. A share is a level's within 4 Å of a fault's middle, where 27% of the atoms lie. A level that the fault binds weakly or repels depends on the faults' spacing. A shift away from the gap comes from the repetition, and a lone fault has none. Against 12 measured falls of an exciton's energy at stacking faults, HSE06's narrowing had a median error of 23% (0.03 eV). It was within 15% for six of seven faults in 4H-SiC and 78% too large for the (4,1) fault, and 31 to 52% too small in GaN, ZnO and GaAs. Other boundaries' levels weren't checked. Cells half as long again moved five narrowings by 0.02 eV (14%) on average, and more than doubled 3C-SiC's, which is polar.", "HSE06": {"perfect_gap_eV": 9.564, "narrowing_eV": 0.309, "last_filled_level": {"shift_eV": 0.04, "share_near_a_fault": 0.81, "k_in_the_plane": [0.0, 0.0]}, "first_empty_level": {"shift_eV": -0.269, "share_near_a_fault": 0.76, "k_in_the_plane": [0.0, 0.0]}}, "r2SCAN": {"perfect_gap_eV": 8.557, "narrowing_eV": 0.349, "last_filled_level": {"shift_eV": 0.053, "share_near_a_fault": 0.84, "k_in_the_plane": [0.0, 0.0]}, "first_empty_level": {"shift_eV": -0.296, "share_near_a_fault": 0.78, "k_in_the_plane": [0.0, 0.0]}}, "TASK": {"perfect_gap_eV": 9.925, "narrowing_eV": 0.248, "last_filled_level": {"shift_eV": 0.048, "share_near_a_fault": 0.84, "k_in_the_plane": [0.0, 0.0]}, "first_empty_level": {"shift_eV": -0.2, "share_near_a_fault": 0.7, "k_in_the_plane": [0.0, 0.0]}}, "agreement_on_the_narrowing": "The methods agree on the sign. They span 0.101, or 33% of their mean size."}, "at_the_fault_r2SCAN": {"energy_for_each_cell_of_the_plane_meV": 1448.2, "area_of_that_cell_ang2": 20.37, "on_the_coarser_mesh_mJ_per_m2": 1139, "expansion_along_the_normal_ang": 0.148, "nearest_inequivalent_atoms": [{"element": "Be", "height_ang": -4.78, "neighbours_ang": "2 O at 1.641, 1 O at 1.644, 1 O at 1.651", "bader_charge_e": 1.76}, {"element": "O", "height_ang": -4.78, "neighbours_ang": "3 Be at 1.643, 1 Be at 1.651", "bader_charge_e": -1.76}, {"element": "Be", "height_ang": -3.44, "neighbours_ang": "2 O at 1.643, 2 O at 1.649", "bader_charge_e": 1.76}, {"element": "O", "height_ang": -3.44, "neighbours_ang": "2 Be at 1.640, 1 Be at 1.649, 1 Be at 1.658", "bader_charge_e": -1.76}, {"element": "Be", "height_ang": -2.08, "neighbours_ang": "1 O at 1.592, 1 O at 1.635, 1 O at 1.644, 1 O at 1.658", "bader_charge_e": 1.76}, {"element": "O", "height_ang": -2.08, "neighbours_ang": "1 Be at 1.616, 1 Be at 1.635, 1 Be at 1.644, 1 Be at 1.649", "bader_charge_e": -1.76}, {"element": "O", "height_ang": -0.78, "neighbours_ang": "1 Be at 1.592, 1 Be at 1.640, 1 Be at 1.654, 1 Be at 1.705", "bader_charge_e": -1.75}, {"element": "Be", "height_ang": -0.77, "neighbours_ang": "1 O at 1.616, 1 O at 1.640, 1 O at 1.654, 1 O at 1.705", "bader_charge_e": 1.76}]}, "starts_on_the_coarser_mesh_r2SCAN": [{"start": "the ideal structure", "atoms": 88, "energy_mJ_per_m2": 1139, "sideways_move_from_the_ideal_ang": 0.0, "ended": "as the one given"}, {"start": "the potential's lowest", "atoms": 88, "energy_mJ_per_m2": 1139, "sideways_move_from_the_ideal_ang": 0.0}, {"start": "a shake of the best", "atoms": 88, "energy_mJ_per_m2": 1139, "sideways_move_from_the_ideal_ang": 0.0}], "perfect_crystal_r2SCAN": {"space_group": "P6_3mc (186)", "unstrained_cell_to_which_the_indices_refer": {"a_ang": 2.691, "b_ang": 2.691, "c_ang": 4.371, "alpha": 90.0, "beta": 90.0, "gamma": 120.0}, "bulk_modulus_at_fixed_shape_and_sites_GPa": 225, "unstrained_gap_eV": 8.56, "atoms": [{"element": "Be", "neighbours_ang": "3 O at 1.643, 1 O at 1.651", "bader_charge_e": 1.76}, {"element": "O", "neighbours_ang": "3 Be at 1.643, 1 Be at 1.651", "bader_charge_e": -1.76}]}, "structure_r2SCAN": {"space_group": "Iba2 (45)", "cell_ang": [[4.371, 0.0, 0.0], [0.0, 4.661, 0.0], [-2.185, -2.33, 29.748]], "atoms_ang": ["Be 0.001 0.777 0.622", "Be 2.187 3.884 0.622", "O 2.721 0.777 0.622", "O 0.536 3.884 0.622", "Be 0.001 3.107 1.967", "Be 2.186 1.554 1.967", "O 2.721 3.107 1.967", "O 0.536 1.554 1.967", "Be 0.001 0.777 3.312", "Be 2.187 3.884 3.312", "O 2.721 0.777 3.312", "O 0.536 3.884 3.312", "Be 0.001 3.107 4.658", "Be 2.187 1.554 4.658", "O 2.721 3.107 4.658", "O 0.536 1.553 4.658", "Be 0.001 0.777 6.003", "Be 2.187 3.884 6.003", "O 2.721 0.777 6.003", "O 0.536 3.884 6.003", "Be 0.001 3.107 7.349", "Be 2.187 1.554 7.349", "O 2.721 3.108 7.349", "O 0.536 1.553 7.349", "Be 0.001 0.776 8.695", "Be 2.186 3.885 8.695", "O 2.721 0.778 8.694", "O 0.536 3.883 8.694", "Be 0.002 3.105 10.040", "Be 2.187 1.556 10.040", "O 2.721 3.110 10.041", "O 0.536 1.550 10.041", "Be -0.001 0.765 11.383", "Be 2.185 -0.765 11.383", "O 2.721 0.786 11.384", "O 0.535 -0.786 11.384", "Be -0.002 3.078 12.735", "Be 2.184 1.583 12.735", "O 2.726 3.125 12.737", "O 0.540 1.535 12.737", "Be -0.002 0.758 14.046", "Be 2.183 -0.758 14.046", "O 2.732 0.856 14.042", "O 0.547 -0.856 14.042", "Be 2.183 0.758 15.599", "Be -0.002 -0.758 15.599", "O 0.547 0.856 15.604", "O 2.732 -0.856 15.604", "Be 2.184 3.078 16.910", "Be -0.002 1.583 16.910", "O 0.540 3.125 16.908", "O 2.726 1.535 16.908", "Be 2.185 0.765 18.262", "Be -0.001 -0.765 18.262", "O 0.535 0.786 18.261", "O 2.721 -0.786 18.261", "Be 2.187 3.105 19.606", "Be 0.002 1.556 19.606", "O 0.536 3.110 19.604", "O 2.721 1.550 19.604", "Be 2.186 0.776 20.951", "Be 0.001 -0.776 20.951", "O 0.536 0.778 20.952", "O 2.721 -0.778 20.952", "Be 2.187 -1.554 22.297", "Be 0.001 1.554 22.297", "O 0.536 -1.553 22.296", "O 2.721 1.553 22.296", "Be 2.187 0.777 23.642", "Be 0.001 -0.777 23.642", "O 0.536 0.777 23.642", "O -1.650 -0.777 23.642", "Be 2.187 -1.554 24.987", "Be 0.001 1.554 24.987", "O 0.536 -1.553 24.987", "O -1.650 1.553 24.987", "Be 2.187 0.777 26.333", "Be 0.001 -0.777 26.333", "O 0.536 0.777 26.333", "O -1.650 -0.777 26.333", "Be 2.186 -1.554 27.678", "Be 0.001 1.554 27.678", "O 0.536 -1.554 27.678", "O -1.650 1.554 27.678", "Be 2.187 0.777 29.024", "Be 0.001 -0.777 29.024", "O 0.536 0.777 29.024", "O -1.650 -0.777 29.024"]}, "run_times": ["r²SCAN relaxation of the perfect crystal, in the DFT code (4 atoms): 10 s on 8 vCPUs (AMD EPYC).", "a search of a boundary's structures on the learned potential PET-MAD (88 atoms): 96 s on 16 vCPUs (AMD EPYC).", "r²SCAN relaxation of a fault, with single points of it and of the perfect crystal, in the DFT code (88 atoms): 3,349 s on 16 vCPUs (Intel Xeon).", "HSE06 single points on r²SCAN's structures, in the DFT code (88 atoms): 996 s on 32 vCPUs (AMD EPYC 9755).", "PBEsol search for the perfect crystal's volume, in the DFT code (4 atoms): 4 s on 8 vCPUs (AMD EPYC).", "PBEsol single points on r²SCAN's structures, in the DFT code, 2 runs (88 atoms): 54 to 123 s each on 16 vCPUs (Intel Xeon 6975P-C, Intel Xeon Platinum 8488C).", "LDA search for the perfect crystal's volume, in the DFT code (4 atoms): 4 s on 8 vCPUs (AMD EPYC).", "LDA single points on r²SCAN's structures, in the DFT code, 2 runs (88 atoms): 37 to 100 s each on 16 vCPUs (Intel Xeon 6975P-C).", "TASK single points on r²SCAN's structures, in the DFT code, 2 runs (88 atoms): 81 to 172 s each on 16 vCPUs (AMD EPYC 9755, Intel Xeon 6975P-C)."]}